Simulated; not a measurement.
{"title": "HCl splitting its H–Cl bond, from starts over Ta and NH, on bare cubic TaN(100), distorted (after 1 HCl)", "sort": "an anion's further protonation", "process": "chemical etching, by neutral molecules or atoms in a vacuum, with no ions, light or solvent", "equation": "*NH + HCl(g) → Cl (on 1 Ta) + *NH–H", "notation": "A star marks an atom that is bound to the rest of the solid, a dot a dangling bond, and (g) one molecule or atom in the gas. A cation is written with every halogen that touches it, shared ones included, and without its other anions, so that isn't its valence.", "surface": "bare cubic TaN(100), distorted. The surface had already been through *Ta + *N + HCl(g) → *Ta–Cl + *N–H. Each earlier step gave the lowest such product that a search found, whatever its barrier.", "molecules": ["HCl, hydrogen chloride"], "series": [{"series": "A molecule parts over two of the surface's atoms (the etchant: HCl; the proton's relay: none; the earlier steps: 1 × HCl on one anion; the atoms to which its halves are drawn: a cation and NH)", "what_changes": "the surface and its site", "here": "bare cubic TaN(100), distorted; Ta and NH"}, {"series": "A molecule parts over two of the surface's atoms (the etchant: HX; the proton's relay: none; the surface: bare cubic TaN(100), distorted; the earlier steps: 1 × HX on one N; the atoms to which its halves are drawn: Ta and NH)", "what_changes": "the halogen X", "here": "Cl"}], "method": {"slab": "The slab was cut from the bulk crystal, with 3 atomic layers. The lowest is held at the bulk's places. The best arrangements from annealing with the learned potential PET-MAD-S were at most 0.01 eV lower in DFT. For this record DFT relaxed all but the 32 held atoms of the slab's 98 (Ta₄₈N₄₈HCl), in a periodic cell of 12.41 by 12.41 Å at 90° (1.54 nm²) that is 22.5 Å high.", "dft": "Plane-wave PAW DFT, with a cutoff of 510 eV (around which the plane waves fade out), a 3×3 mesh of k-points centred on Γ, Gaussian smearing of 0.2 eV and a dipole correction. Each gas is one molecule in a box, at the same cutoff. Structures were converged on r²SCAN+rVV10's own forces, to 0.03 eV/Å unless a doubt says otherwise, by our optimiser, in which a learned potential only chooses the next point. Each energy is then a single point with a search for lower electronic states, magnetic ones included. The values in rev-vdW-DF2 and RPBE are such single points on r²SCAN+rVV10's structures, and not those methods' own minima or saddles. RPBE has no dispersion term, so can put a state that dispersion binds, as it does a large adsorbed molecule, far too high. The values on a finer k-mesh are single points on the same structures.", "search": "Paths were searched with the potential PET-MAD (PET-MAD-S 1.6, learned from r²SCAN without spin), with D3(BJ) added. From 4 choices of reacting atoms it relaxed 100 poses with the bonds half made, tried to climb from 7 of them to saddles, and drove the bonds from 26 other starts, and found 2 paths, repeats included. One of the lowest paths was then tried in DFT. Each saddle has a negative curvature in DFT, and was followed down on both sides. A lower path, or another reaction altogether, may exist. Any barrier between the gas and the path's start wasn't searched for in DFT. Beside those counts, a second search from 25 new starts, with another learned potential, offered DFT no further path. DFT also relaxed an adsorbed form that an earlier search had met on this surface, for this step or another. That gave the adsorbed complex.", "zero_point_terms": "They are harmonic, from the vibrations of 12 atoms at and around the reacting bonds, with all the others held."}, "known_errors": ["This sort of step hasn't been checked against measurements. Where 17 saddles from the same search were set against experiments, mostly for small molecules on silicon and metals, r²SCAN+rVV10's energy from the gas was off by 0.38 eV on average (70% of their mean size), and too low in 16. In a related check of 14 measured bonds of H, O, Cl and I atoms to metals, r²SCAN+rVV10 overbound by a mean 12% (28% in the four with a halogen), where RPBE erred by 5%.", "In a random 44 steps with a whole barrier, a harder search from another seed moved that by a mean 0.04 eV (3%), and lowered no highest saddle by over 0.05 eV, but in two it found only a barrier 0.3 or 0.5 eV (5 or 48%) higher. Of eight with a partial or stray path, it lowered one by 1.05 eV (75% of those barriers' mean). Of 11 with no barrier, it gave a saddle in one. ", "Energies are electronic ones, extrapolated to no smearing, with no zero-point, thermal or entropy terms and no spin–orbit coupling. They hold for this slab and coverage, and the slab's size wasn't varied for this case.", "A surface that earlier steps prepared may not be in its lowest form. "], "doubts": ["Real cubic TaN has vacancies. This perfect, thin slab distorts, which lifts one top N in four and lowers the energy by about 0.17 eV for each top Ta. That pattern is this cell's, not a measured one, and an adsorbate can change it.", "Some of these results are doubtful; see the notes after them."], "reacting_bonds": {"mechanism_searched": "The molecule's Cl is drawn towards Ta, but may end elsewhere. Its H goes to NH.", "site_and_mechanism": "over two bonded atoms", "bonds_to_form": ["N85–H100"], "bonds_to_break": ["Cl99–H100"], "pairs_that_the_search_drew_together": ["Ta70–Cl99"], "bonds_free_to_break_or_stay": ["Ta70–N85"]}, "outcome": "One saddle was found on the path. In the adsorbed complex H100 is shared between the acid's own Cl99 and the surface's Cl97, at 1.57 and 1.56 Å, and Cl99 is also bonded to Ta74. That counts as adsorption, by a strong hydrogen bond.", "values": [{"quantity": "barrier", "definition": "The energy of the saddle less that of the adsorbed complex. The path itself starts 0.69 eV above the latter, and no barrier between those two was calculated.", "eV": {"r²SCAN+rVV10": 0.96, "rev-vdW-DF2": 0.91, "RPBE": 0.77, "r²SCAN+rVV10 on a finer k-mesh": 0.97}, "agreement": "The slab's 2 methods with dispersion span 0.05 eV, or 5% of r²SCAN+rVV10's value.", "zero_point_term_to_add_eV": {"r²SCAN+rVV10": -0.04}}, {"quantity": "saddle's energy from the gas", "definition": "The energy of the saddle less that of the reactants apart. It's negative where the saddle lies below the gas's level.", "eV": {"r²SCAN+rVV10": -0.06, "rev-vdW-DF2": 0.0, "RPBE": 0.45, "r²SCAN+rVV10 on a finer k-mesh": -0.05}, "agreement": "The slab's 2 methods with dispersion span 0.06 eV. RPBE, without dispersion, has the opposite sign to r²SCAN+rVV10.", "zero_point_term_to_add_eV": {"r²SCAN+rVV10": -0.03}}, {"quantity": "reverse barrier", "definition": "The energy of the saddle less that of the path's end.", "eV": {"r²SCAN+rVV10": 2.36, "rev-vdW-DF2": 2.15, "RPBE": 2.21, "r²SCAN+rVV10 on a finer k-mesh": 2.34}, "agreement": "The slab's 2 methods with dispersion span 0.21 eV, or 9% of r²SCAN+rVV10's value.", "zero_point_term_to_add_eV": {"r²SCAN+rVV10": -0.21}}, {"quantity": "adsorption energy", "definition": "The energy of the adsorbed complex less that of the reactants apart. It's negative where the gas binds, before it reacts. Only places near the reacting sites were searched.", "eV": {"r²SCAN+rVV10": -1.02, "rev-vdW-DF2": -0.91, "RPBE": -0.32, "r²SCAN+rVV10 on a finer k-mesh": -1.02}, "agreement": "The slab's 2 methods with dispersion agree on the sign, and span 0.11 eV, or 11% of r²SCAN+rVV10's value. RPBE, without dispersion, has the same sign as r²SCAN+rVV10.", "zero_point_term_to_add_eV": {"r²SCAN+rVV10": 0.01}}, {"quantity": "reaction energy", "definition": "The energy of the path's end less that of the reactants apart. It's negative where the step releases energy. The product is the minimum in which this path ends, and may not be the lowest.", "eV": {"r²SCAN+rVV10": -2.42, "rev-vdW-DF2": -2.16, "RPBE": -1.76, "r²SCAN+rVV10 on a finer k-mesh": -2.4}, "agreement": "The slab's 2 methods with dispersion agree on the sign, and span 0.26 eV, or 11% of r²SCAN+rVV10's value. RPBE, without dispersion, has the same sign as r²SCAN+rVV10.", "zero_point_term_to_add_eV": {"r²SCAN+rVV10": 0.18}}], "rate_constants": {"about": "log₁₀ of rates in s⁻¹ over one saddle at one site, by harmonic transition-state theory. Each takes its method's energies, and r²SCAN+rVV10's quantum vibrations of the atoms that the zero-point terms cover, with those under 50 cm⁻¹ raised to that. The spread is that of the methods with dispersion. It isn't the whole error, since tunnelling, other paths, anharmonic motion and the other atoms' entropy are left out. None is given where a barrier is too low for the theory, or from a molecule that the method binds by under 3kT. They haven't been checked against measurements, and aren't rates of growth or etching.", "tables": [{"of": "From the gas over the saddle. It's for a free site and an ideal gas at 1 Torr, and holds while adsorbed molecules mostly desorb again. None is given where they would mostly fill the site.", "rates": [{"celsius": 250, "log10_per_second": {"r²SCAN+rVV10": 3.8, "rev-vdW-DF2": 3.3, "RPBE": -1.1}, "spread_in_decades": 0.5}, {"celsius": 600, "log10_per_second": {"r²SCAN+rVV10": 3.6, "rev-vdW-DF2": 3.3, "RPBE": 0.7}, "spread_in_decades": 0.3}]}, {"of": "From the adsorbed complex over the saddle. The molecule can desorb instead, so this doesn't rank gases by how readily they react.", "rates": [{"celsius": 25, "log10_per_second": {"r²SCAN+rVV10": -2.3, "rev-vdW-DF2": -1.5, "RPBE": 0.9}, "spread_in_decades": 0.8}, {"celsius": 250, "log10_per_second": {"r²SCAN+rVV10": 4.6, "rev-vdW-DF2": 5.1, "RPBE": 6.4}, "spread_in_decades": 0.5}, {"celsius": 600, "log10_per_second": {"r²SCAN+rVV10": 8.3, "rev-vdW-DF2": 8.6, "RPBE": 9.4}, "spread_in_decades": 0.3}]}, {"of": "Backwards from the path's end over the saddle.", "rates": [{"celsius": 25, "log10_per_second": {"r²SCAN+rVV10": -23.6, "rev-vdW-DF2": -20.2, "RPBE": -21.1}, "spread_in_decades": 3.4}, {"celsius": 250, "log10_per_second": {"r²SCAN+rVV10": -7.8, "rev-vdW-DF2": -5.9, "RPBE": -6.4}, "spread_in_decades": 1.9}, {"celsius": 600, "log10_per_second": {"r²SCAN+rVV10": 0.6, "rev-vdW-DF2": 1.8, "RPBE": 1.5}, "spread_in_decades": 1.2}]}]}, "notes": ["The search met a form of the surface 0.03 eV below the one that it began from, and energies count from the lower. A state that doesn't share that form may be too high by about as much.", "In rev-vdW-DF2 the atoms' moments differ much from r²SCAN+rVV10's in the surface before the step, the saddle, the path's end and the adsorbed complex.", "In RPBE the atoms' moments differ much from r²SCAN+rVV10's in the surface before the step, the saddle, the path's end and the adsorbed complex."], "states": {"about": "All of these are r²SCAN+rVV10's, unless a key names another method. An atom's number is its place in the cell, and a bonded neighbour is any atom within about 1.3 times the sum of the covalent radii, which at a saddle can be a mere contact. Energies count from the surface before the step, with any arriving gas far away. An imaginary wavenumber is from DFT's curvature along a direction that the optimiser's model gave, so its size is a lower limit. Stiff vibrations are the harmonic ones above 1300 cm⁻¹, of the atoms around the reacting bonds alone. Atoms' moments are Hirshfeld's. Where a molecule has no bound empty level, its LUMO is a state of its box. A d band's centre is taken from 10 eV below the Fermi level to 5 eV above. The dipole is the whole cell's, and is positive where its positive end is on top.", "in_order": [{"state": "the surface before the step", "is": "a minimum", "lengths_Å": {"Ta70–N85": 2.19}, "stiff_vibrations_per_cm": [3273], "bonded_neighbours_Å": {"Ta70": "N54 2.10, N85 2.19, N86 2.20, N81 2.21, N82 2.32", "N85": "H98 1.03, Ta70 2.19, Ta69 2.24, Ta74 2.26, Ta73 2.31"}, "bader_charges_e": {"Ta70": 1.82, "N85": -1.53}, "moments_muB": {"cell": 0.03, "Ta70": 0.0, "N85": 0.0}, "work_function_eV": 3.63, "d_band_centres_from_the_fermi_level_eV": {"Ta70": -0.02}, "cell's_moment_by_method_muB": {"r²SCAN+rVV10": 0.0, "rev-vdW-DF2": 0.0, "RPBE": 0.1}, "dipole_e_Å": 0.18}, {"state": "the arriving gas", "is": "a molecule of HCl", "lengths_Å": {"Cl99–H100": 1.28}, "stiff_vibrations_per_cm": [2972], "bonded_neighbours_Å": {"Cl99": "H100 1.28", "H100": "Cl99 1.28"}, "bader_charges_e": {"Cl99": -0.29, "H100": 0.29}, "homo_lumo_gap_eV": {"r²SCAN+rVV10": 7.77}}, {"state": "the adsorbed complex", "is": "a minimum off the path, the lowest that was found with the gas whole or only sharing its H, which may lie at another site", "energy_eV": -1.02, "lengths_Å": {"Cl99–H100": 1.57, "Cl99–Ta74": 2.58, "H100–Cl97": 1.56}, "stiff_vibrations_per_cm": [3282], "bonded_neighbours_Å": {"Ta74": "N86 2.23, N58 2.24, N89 2.27, N85 2.30, N90 2.33, Cl99 2.58", "Cl97": "H100 1.56, Ta73 2.59", "Cl99": "H100 1.57, Ta74 2.58", "H100": "Cl97 1.56, Cl99 1.57"}, "bader_charges_e": {"Ta74": 1.79, "Cl97": -0.57, "Cl99": -0.57, "H100": 0.41, "sum over the atoms from the gas": -0.16}, "moments_muB": {"cell": -0.84, "Ta74": -0.01, "Cl97": 0.0, "Cl99": 0.0, "H100": 0.0}, "work_function_eV": 3.5, "dipole_e_Å": 0.25, "other_bonds_since_the_reactants": "Ta74–Cl99 and Cl97–H100 formed"}, {"state": "the path's start", "is": "a minimum", "energy_eV": -0.33, "lengths_Å": {"N85–H100": 3.08, "Cl99–H100": 1.29, "Ta70–Cl99": 2.86, "Ta70–N85": 2.23}}, {"state": "the saddle", "is": "a saddle", "energy_eV": -0.06, "lengths_Å": {"N85–H100": 1.52, "Cl99–H100": 1.43, "Ta70–Cl99": 2.69, "Ta70–N85": 2.33}, "angles_deg": {"Cl99–H100–N85": 165, "Ta70–N85–H100": 68}, "imaginary_wavenumber_per_cm": 448, "stiff_vibrations_per_cm": [1545, 3165], "bonded_neighbours_Å": {"Ta70": "N54 2.18, N86 2.19, N81 2.23, N82 2.25, N85 2.33, H100 2.24, Cl99 2.69", "N85": "H98 1.04, Ta69 2.31, Ta70 2.33, Ta74 2.33, Ta73 2.41", "Cl99": "H100 1.43, Ta70 2.69", "H100": "Cl99 1.43, Ta70 2.24"}, "bader_charges_e": {"Ta70": 1.84, "N85": -1.54, "Cl99": -0.5, "H100": 0.38, "sum over the atoms from the gas": -0.12}, "moments_muB": {"cell": -0.29, "Ta70": 0.0, "N85": 0.0, "Cl99": 0.0, "H100": 0.0}, "work_function_eV": 3.77, "dipole_e_Å": 0.06}, {"state": "the path's end", "is": "a minimum", "energy_eV": -2.42, "lengths_Å": {"N85–H100": 1.02, "Cl99–H100": 2.87, "Ta70–Cl99": 3.84, "Ta70–N85": 2.18}, "stiff_vibrations_per_cm": [1535, 3374, 3468], "bonded_neighbours_Å": {"Ta70": "N86 2.18, N54 2.18, N85 2.18, N82 2.23, N81 2.30", "N85": "H98 1.02, H100 1.02, Ta70 2.18, Ta69 2.19", "Cl99": "Ta66 2.42", "H100": "N85 1.02"}, "bader_charges_e": {"Ta70": 1.86, "N85": -1.37, "Cl99": -0.69, "H100": 0.4, "sum over the atoms from the gas": -0.29}, "moments_muB": {"cell": 0.72, "Ta70": 0.04, "N85": 0.0, "Cl99": 0.0, "H100": 0.0}, "work_function_eV": 3.95, "dipole_e_Å": -0.12, "other_bonds_since_the_reactants": "Ta66–Cl99 formed, and Ta73–N85 and Ta74–N85 parted"}]}, "structures": {"about": "Positions in Å of the reacting groups and the atoms that hold them, with the vacuum along +z. The minima and saddles are r²SCAN+rVV10's. The slab is periodic in its plane, so two bonded atoms may be printed a cell apart.", "the path's start": "N54 7.76 7.94 8.14; Ta66 4.55 7.71 10.21; Ta69 7.88 4.72 10.28; Ta70 7.85 7.68 10.27; Ta73 10.77 4.69 10.40; Ta74 10.74 7.68 10.25; N81 6.21 6.18 10.39; N82 6.19 9.30 10.32; N85 9.26 6.24 11.22; N86 9.27 9.30 10.63; H98 9.31 6.20 12.25; Cl99 7.18 8.09 13.03; H100 7.62 7.08 13.69", "the saddle": "N54 7.76 7.93 8.13; Ta66 4.55 7.70 10.21; Ta69 7.88 4.71 10.29; Ta70 7.80 7.72 10.30; Ta73 10.80 4.64 10.39; Ta74 10.73 7.69 10.26; N81 6.20 6.18 10.39; N82 6.19 9.30 10.30; N85 9.26 6.23 11.34; N86 9.27 9.30 10.64; H98 9.56 5.97 12.29; Cl99 7.42 7.83 12.96; H100 8.38 6.97 12.33", "the path's end": "N54 7.79 7.89 8.14; Ta66 4.59 7.83 10.37; Ta69 7.76 4.71 10.32; Ta70 7.81 7.71 10.31; Ta73 10.86 4.60 10.29; Ta74 10.94 7.87 10.12; N81 6.09 6.19 10.26; N82 6.26 9.31 10.33; N85 8.10 6.21 11.87; N86 9.30 9.27 10.61; H98 8.96 6.14 12.42; Cl99 4.86 7.77 12.77; H100 7.30 6.28 12.51"}, "notes_on_the_results": {"doubts": ["The path's start lies 0.69 eV above the adsorbed complex. No path up to it was converged, so a higher saddle may lie there."]}, "run_times": ["search for the lowest product with the learned potential PET-MAD and D3(BJ) (98 atoms): 275 s on 16 vCPUs (AMD EPYC).", "r²SCAN+rVV10 relaxation, with the learned potential PET-MAD choosing the steps (96 atoms): 304 s on 16 vCPUs (AMD EPYC).", "r²SCAN+rVV10 single point, with a search for lower electronic states (96 atoms): 5,437 s on 16 vCPUs (AMD EPYC).", "r²SCAN+rVV10 relaxation of a molecule in the DFT code, with the learned potential PET-MAD choosing the steps (2 atoms): 11 s on 8 vCPUs (AMD EPYC).", "r²SCAN+rVV10 single point of a molecule in the DFT code, with a search for lower electronic states, 2 runs (2 atoms): 14 to 20 s each on 8 vCPUs (AMD EPYC).", "r²SCAN+rVV10 relaxation, with the learned potential PET-MAD choosing the steps, 7 runs (98 to 100 atoms): 1,947 to 4,008 s each on 32 vCPUs (AMD EPYC, AMD EPYC 9755, Intel Xeon).", "r²SCAN+rVV10 single point, with a search for lower electronic states, 11 runs (98 to 100 atoms): 1,721 to 4,229 s each on 32 vCPUs (AMD EPYC, AMD EPYC 9755, Intel Xeon).", "relaxations with the learned potential PET-MAD and D3(BJ) (98 atoms): 291 s on 8 vCPUs (AMD EPYC).", "search for the step's paths with the learned potential PET-MAD and D3(BJ) (100 atoms): 1,286 s on 16 vCPUs (AMD EPYC).", "starts for a second search with the learned potential PET-MAD and D3(BJ) (100 atoms): 254 s on 8 vCPUs (AMD EPYC).", "searches for saddles and their ends with a learned potential, and not DFT (100 atoms): 34 s on one shared H100.", "r²SCAN+rVV10 search for saddles and their ends in the DFT code, with the learned potential PET-MAD choosing the steps (100 atoms): 11,976 s on 32 vCPUs (AMD EPYC).", "rev-vdW-DF2 single point of a molecule in the DFT code, with a search for lower electronic states (2 atoms): 8 s on 8 vCPUs (AMD EPYC).", "RPBE single point of a molecule in the DFT code, with a search for lower electronic states (2 atoms): 5 s on 8 vCPUs (AMD EPYC).", "rev-vdW-DF2 single point, with a search for lower electronic states (98 atoms): 843 s on 32 vCPUs (AMD EPYC 9755).", "RPBE single point, with a search for lower electronic states (98 atoms): 2,229 s on 32 vCPUs (AMD EPYC 9755).", "a run of the DFT code that needed more memory, 2 runs (98 to 100 atoms): 4,299 to 7,497 s each on 60 vCPUs (AMD EPYC).", "rev-vdW-DF2 single points on 3 structures in the DFT code, with a search for lower electronic states (100 atoms): 2,959 s on 32 vCPUs (AMD EPYC 9755).", "RPBE single points on 3 structures in the DFT code, with a search for lower electronic states (100 atoms): 4,770 s on 32 vCPUs (AMD EPYC 9755).", "r²SCAN+rVV10 single points on 3 structures in the DFT code, with a search for lower electronic states (100 atoms): 9,912 s on 32 vCPUs (AMD EPYC).", "r²SCAN+rVV10 force constants by finite differences in the DFT code, 4 runs (98 to 100 atoms): 6,210 to 13,932 s each on 32 vCPUs (AMD EPYC, AMD EPYC 9755, Intel Xeon).", "r²SCAN+rVV10 force constants by finite differences in the DFT code (2 atoms): 21 s on 8 vCPUs (AMD EPYC)."]}